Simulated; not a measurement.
{"formula": "CuPO3", "space_group": "Pbcm", "property": "electric field gradients and quadrupole couplings", "method": {"name": "r²SCAN+rVV10", "program": "dft", "known_error": "In our tests on 74 crystals, 83 quadrupole couplings of various elements lay typically 10% from the measured ones, and within 25% four times in five, though small ones can be far off."}, "notes": ["The gradients are for atoms at rest. Vzz is the tensor's principal value of largest size. A coupling is the size of eQVzz/h, for the isotope's tabulated quadrupole moment Q (Stone, IAEA, INDC(NDS)-0833, 2021). A site's number counts its element's sites in the structure's order.", "The remaining notes are on the crystal's structure and ground state.", "r²SCAN binds monovalent Cu in oxides too weakly against divalent Cu and the metal, by about 0.1 eV for each Cu atom in our test against measurement. So it makes Cu₂O unstable against CuO and Cu, though the real one is stable.", "r²SCAN+rVV10 puts Cu's and Ag's filled d levels too high, so such a compound's gap is typically 0.8 to 1.5 eV too narrow, and can close."], "caution": "Some of these results are doubtful; see the notes after them.", "values": {"sites": {"Cu": {"Vzz_1e21_V_per_m2": -7.34, "asymmetry": 0.26, "Vzz_axis": "towards a neighbouring O", "isotope": "63Cu", "quadrupole_coupling_size_MHz": 39.0, "highest_NQR_line_MHz": 19.7}, "P": {"Vzz_1e21_V_per_m2": -6.78, "asymmetry": 0.16}, "O1": {"Vzz_1e21_V_per_m2": 12.7, "asymmetry": 0.82, "isotope": "17O", "quadrupole_coupling_size_MHz": 7.86, "highest_NQR_line_MHz": 2.14}, "O2": {"Vzz_1e21_V_per_m2": 11.2, "asymmetry": 0.01, "isotope": "17O", "quadrupole_coupling_size_MHz": 6.92, "highest_NQR_line_MHz": 2.08}, "O3": {"Vzz_1e21_V_per_m2": 9.75, "asymmetry": 0.44, "isotope": "17O", "quadrupole_coupling_size_MHz": 6.04, "highest_NQR_line_MHz": 1.75}}}, "structure": {"cell": {"a": 5.041, "b": 9.795, "c": 5.123}, "sites": [["Cu", "4d", 0.0656, 0.0514, 0.25], ["P", "4d", 0.3929, 0.7896, 0.25], ["O", "4c", 0.4241, 0.25, 0], ["O", "4d", 0.158, 0.6984, 0.25], ["O", "4d", 0.3577, 0.9405, 0.25]], "relaxed_in": "r²SCAN+rVV10", "starting_structure": "a calculated one from the Alexandria database"}, "ground_state": {"method": "r²SCAN+rVV10", "program": "dft", "energy_above_hull_meV_per_atom": 154, "magnetic_order": "none"}, "notes_on_the_results": {"notes": ["By Löwdin's projections, Cu's d orbitals hold 9.71 electrons, and dxy + dx²−y² − (dxz + dyz)/2 − dz² is +0.26, with z along the axis of Vzz. These counts move charge from anions to cations, so they compare only between sites with like neighbours, and to about 0.03 electron. A positive imbalance makes Vzz more positive, but uneven p orbitals, which aren't counted, often outweigh it.", "Where the asymmetry is near 1, Vzz's sign and axis say little.", "The remaining notes are on the crystal's structure and ground state.", "The crystal's relaxation began in space group P2_1/c with 20 atoms in the primitive cell, and ended within 0.03 Å of the higher symmetry of space group Pbcm.", "Another structure of this formula, one from the Materials Project in space group R-3, lies 60 meV per atom below the crystal."]}, "run_times": {"this_property": ["r²SCAN+rVV10 single point with electric field gradients (20 atoms, 144 k-points): 14 s on 16 vCPUs (Intel Xeon).", "r²SCAN+rVV10 single point (20 atoms, 144 k-points): 33 s on 16 vCPUs (Intel Xeon).", "Together these used 13 vCPU-minutes."]}}